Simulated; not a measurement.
{"formula": "Ca2MgWO6", "space_group": "P2_1/c", "property": "point defect", "of": {"defect": "interstitial H"}, "method": {"name": "HSE06 supercell at one k-point, with the atoms held where r²SCAN left them after a search in PBEsol, and corrected for its size", "program": "VASP 6.6.1, with our DFT code for the band gap and the permittivities, and pydefect 0.10.1 for the correction", "known_error": "This sort of defect wasn't checked systematically, but donors' levels deeper than 0.1 eV were 0.3 eV from measured ones on average, and anion vacancies' 0.5 eV."}, "notes": ["Charges from +1 to −1 were calculated, in a supercell of 80 atoms whose images lie 10.8 Å apart. There, at one mean-value k-point, away from Γ, VASP relaxed eleven defect structures with PBEsol, and then, with r²SCAN, the best at each charge that the defect held. A relaxation stops, often at its first step in the second functional, once it is predicted to gain under 4 meV more in the first or 8 meV in the second, and that gain is counted. One that runs out of steps may have up to 50 meV left. The size correction (after Kumagai and Oba) uses a static permittivity of 18 to 21 by axis.", "Only its likeliest places were calculated, so a lower one may have been missed. Only the nearest neighbours are listed, so longer bonds may be left out.", "The remaining notes are on the crystal's structure and ground state.", "In a wide-gap oxide of Ti, V, Nb, Ta, Mo or W, the gap in r²SCAN is typically 0 to 15% below the measured edge of absorption, by our tests."], "caution": "Some of these results are doubtful; see the notes after them.", "values": {"host_band_gap_eV": 4.85, "stable_charges": [1, 0, -1], "further_charges_may_be_stable": true, "transition_levels": [{"charges": "+1/0", "above_valence_band_eV": 4.22, "below_conduction_band_eV": 0.63}, {"charges": "0/-1", "above_valence_band_eV": 4.84, "below_conduction_band_eV": 0.01}]}, "structure": {"cell": {"a": 5.402, "b": 5.556, "c": 9.396, "beta": 124.95}, "sites": [["Ca", "4e", 0.2362, 0.0509, 0.7478], ["Mg", "2a", 0, 0, 0], ["W", "2d", 0.5, 0, 0.5], ["O", "4e", 0.17, 0.1953, 0.4563], ["O", "4e", 0.2589, 0.7162, 0.4509], ["O", "4e", 0.3483, 0.0276, 0.2595]], "relaxed_in": "r²SCAN", "starting_structure": "a measured one from the Crystallography Open Database"}, "ground_state": {"method": "r²SCAN", "program": "our DFT code", "energy_above_hull_meV_per_atom": 0, "magnetic_order": "none"}, "notes_on_the_results": {"notes": ["VASP then ran HSE06 on three of the defect's structures and on the perfect cell, with the atoms held. Those are the states that were stable in r²SCAN or might become so, and the hybrid hasn't tested any other charge. The valence-band top is the perfect cell's highest level, moved by r²SCAN's step from its k-point to the true top, and the gap of 4.8 eV is HSE06's by our DFT code. These values leave out spin–orbit coupling, which narrows the ground state's gap by 0.08 eV.", "As the Fermi level rises through the gap, the defect's charge goes from +1 to 0, then −1. (+1/0) lies 4.22 eV above the valence-band top and 0.63 eV below the conduction-band bottom. (0/−1) lies 4.84 eV above the valence-band top and 0.01 eV below the conduction-band bottom.", "Counting from the valence-band top, the study from r²SCAN's energies, in the same gap, has (+1/0) at 3.81 eV. That study's energy at a charge of 0 isn't plain r²SCAN's, whose self-interaction tends to spread a carrier. The trapped electron's energy is taken from its orbital, as calculated in the same structure without that carrier.", "At a charge of +1, it has 1 O at 1.00 Å. At a charge of 0, with one unpaired electron and 80% of the atoms' spin on one W, it has 1 O at 0.99 Å. At a charge of −1, it has 1 W at 1.67 Å, 2 O at 1.97 to 2.00 Å and 1 Ca at 2.07 Å.", "With self-interaction taken out, the study in r²SCAN traps an electron 1.04 eV from the conduction-band bottom, at a charge of 0. Methods can differ by half an eV or more on such a carrier, even on one structure.", "No starting structure put a second electron into the first one's distortion, so a state with two may lie lower than any here, which would deepen its level or add one.", "The level (0/−1) lies so near the conduction-band bottom that the charge −1 may not be stable. In the study in r²SCAN, the last electron at a charge of −1 is bound hardly more deeply, if at all, than one that traps itself in the perfect crystal, which gains 0.54 eV with its self-interaction avoided. So it may belong or pass to the host, and that charge may not be stable. In such a compound of W, HSE06's gap may be too wide as well as too narrow, and the levels' depths err with it."]}, "run_times": {"this_property": ["Our DFT code, r²SCAN single point (20 atoms, 36 k-points): 10 s on 4 vCPUs (AMD EPYC).", "Our DFT code, HSE06 single point with band energies (20 atoms, 24 k-points, bands at 4 k-points): 66 s on 16 vCPUs (AMD EPYC).", "Our DFT code, r²SCAN single point with band energies (20 atoms, 90 k-points, bands at 4 k-points): 12 s on 4 vCPUs (AMD EPYC).", "Our DFT code, r²SCAN DFPT Γ-point phonons, permittivity and Born charges with their ground state (20 atoms, 36 k-points, further k-points of its own for the field's response): 56 s on 16 vCPUs (AMD EPYC).", "pydefect, finite-size charge corrections, 18 runs: 2 to 7 s each on 4 vCPUs, summing to 52 s.", "Its runs, timed or not, include those on the perfect crystal, and the semilocal search for the defect's structures."]}}